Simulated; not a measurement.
{"title": "Ligand's substitution by a radical, on hydroxylated β-Ga₂O₃(010), with 5.8 terminal OH and 5.8 bridging OH per nm²: first GaMe₃ binds at O–H and loses Me as CH₄; and in this step the radical O replaces the grafted group's Me, which leaves as a radical", "sort": "ligand's substitution by a radical", "process": "Steps of this sort occur in a plasma's half-cycle of atomic layer deposition. These molecules and this surface are one of many combinations that were calculated for comparison, and need not be a working process.", "equation": "O–GaMe₂* + O → O–GaOMe* + Me", "notation": "A star marks what is bound to the surface. The atoms before a grafted atom count the surface's hydrogens that its ligands have taken, and it may be bonded to more. Me is methyl.", "surface": "hydroxylated β-Ga₂O₃(010), with 5.8 terminal OH and 5.8 bridging OH per nm², carrying the product of O–H* + GaMe₃ → O–GaMe₂* + CH₄. Its Ga atom is bonded to one O and one OH of the face's own", "molecules": ["GaMe₃, trimethylgallium (TMGa)", "O, oxygen atom"], "series": [{"series": "on several surfaces: first GaMe₃ binds at X–H and loses Me as CH₄; and in this step the radical O replaces the grafted group's Me, which leaves as a radical", "what_changes": "the surface", "here": "hydroxylated β-Ga₂O₃(010), with 5.8 terminal OH and 5.8 bridging OH per nm²"}, {"series": "on hydroxylated β-Ga₂O₃(010), with 5.8 terminal OH and 5.8 bridging OH per nm²: first GaL₃ binds at O–H and loses L as HL; and in this step the radical O replaces the grafted group's L, which leaves as a radical", "what_changes": "the ligand L", "here": "Me"}, {"series": "on hydroxylated β-Ga₂O₃(010), with 5.8 terminal OH and 5.8 bridging OH per nm²: first GaMe₃ binds at O–H and loses Me as CH₄; and in this step the radical R replaces the grafted group's Me, which leaves as a radical", "what_changes": "the radical R", "here": "O"}], "method": {"slab": "The slab was cut from the bulk crystal, with 6 planes, of which the lowest 2 are held. Water was split on it, at places that were sought with the learned potential PET-MAD and ranked in r²SCAN+rVV10. Its back has the same ending, which is held too. The cell has r²SCAN+rVV10's own lattice constants. For this record DFT relaxed all but the 64 held atoms of the slab's 176 (Ga₄₉C₂H₃₇O₈₈), in a periodic cell of 11.59 by 12.21 Å at 104° (1.37 nm²) that is 27.5 Å high.", "dft": "Plane-wave PAW DFT in our DFT code, with a cutoff of 540 eV (around which the plane waves fade out), the Γ point alone, Gaussian smearing of 0.01 eV and a dipole correction. Each gas is one molecule in a box, at the same cutoff. Structures were converged on r²SCAN+rVV10's own forces, to 0.03 eV/Å unless a doubt says otherwise, by our optimiser, in which a learned potential only chooses the next point. Each energy is then a single point with a search for lower electronic states, magnetic ones included. The values in HSE06-D3(BJ), rev-vdW-DF2 and RPBE are such single points on r²SCAN+rVV10's structures, and not those methods' own minima or saddles. RPBE has no dispersion term, so can put a state that dispersion binds, as it does a large adsorbed molecule, far too high.", "search": "The radical was set down by rule at the 2 most open sites, and the path was sought in DFT from there. A wider search, with a learned potential, gave no path that DFT followed without other bonds changing. Each saddle has a negative curvature in DFT, and was followed down on both sides. Another path, or another reaction altogether, may exist.", "zero_point_terms": "They are harmonic, from the vibrations of 13 atoms at and around the reacting bonds, with all the others held. Each is for r²SCAN+rVV10's own states, and needn't suit a method whose value is between others.", "warnings": "The optimiser's points go through the program's interface for dynamics, which can warn of a trajectory's energy whenever the search jumps to an unrelated structure. A real change of electronic state at a given structure shows against its single point, and is then listed as a doubt."}, "known_errors": ["This sort of step hasn't been checked against measurements. Where 17 of our saddles' energies from the gas were set against experiments, mostly for small molecules on silicon and metals, r²SCAN+rVV10 was off by 0.38 eV on average (70% of their mean size), and too low in 16. On the same structures the error was 0.30 eV (55%) in rev-vdW-DF2, 0.28 eV (51%) in RPBE.", "On our structures, mostly of non-metals, VASP's single points repeated 133 of r²SCAN+rVV10's barriers to 0.008 eV on average (1% of their mean size), and 159 reaction energies to 0.012 eV (1%). A finer k-mesh moved such values by under 0.01 eV on average (under 1%), and by 0.17 eV at most.", "Energies are electronic ones, extrapolated to no smearing, with no zero-point, thermal or entropy terms and no spin–orbit coupling. They hold for this slab and coverage, and the slab's size wasn't varied for this case."], "doubts": ["Some of these results are doubtful; see the notes after them."], "reacting_bonds": {"site_and_mechanism": "at the grafted Ga", "bonds_to_form": ["Ga168–O177"], "bonds_to_break": ["Ga168–C169"]}, "outcome": "One saddle was found on the path.", "values": [{"quantity": "barrier", "definition": "The energy of the saddle less that of the path's start.", "eV": {"r²SCAN+rVV10": 0.38, "HSE06-D3(BJ)": 0.43, "rev-vdW-DF2": 0.35, "RPBE": 0.36}, "agreement": "The slab's 3 methods with dispersion span 0.08 eV, or 21% of r²SCAN+rVV10's value.", "zero_point_term_to_add_eV": {"r²SCAN+rVV10": -0.02}}, {"quantity": "saddle's energy from the gas", "definition": "The energy of the saddle less that of the reactants apart. It's negative where the saddle lies below the gas's level.", "eV": {"r²SCAN+rVV10": -0.19, "HSE06-D3(BJ)": 0.12, "rev-vdW-DF2": -0.33, "RPBE": 0.06}, "agreement": "The slab's 3 methods with dispersion disagree on the sign, and span 0.45 eV, or 237% of r²SCAN+rVV10's value. RPBE, without dispersion, has the opposite sign to r²SCAN+rVV10.", "zero_point_term_to_add_eV": {"r²SCAN+rVV10": 0.0}}, {"quantity": "reverse barrier", "definition": "The energy of the saddle less that of the path's end.", "eV": {"r²SCAN+rVV10": 1.89, "HSE06-D3(BJ)": 1.75, "rev-vdW-DF2": 1.71, "RPBE": 1.88}, "agreement": "The slab's 3 methods with dispersion span 0.18 eV, or 10% of r²SCAN+rVV10's value.", "zero_point_term_to_add_eV": {"r²SCAN+rVV10": 0.05}}, {"quantity": "adsorption energy", "definition": "The energy of the path's start less that of the reactants apart. It's negative where the gas binds, before it reacts. That state is only where the aimed path led.", "eV": {"r²SCAN+rVV10": -0.57, "HSE06-D3(BJ)": -0.32, "rev-vdW-DF2": -0.68, "RPBE": -0.3}, "agreement": "The slab's 3 methods with dispersion agree on the sign, and span 0.36 eV, or 63% of r²SCAN+rVV10's value. RPBE, without dispersion, has the same sign as r²SCAN+rVV10.", "zero_point_term_to_add_eV": {"r²SCAN+rVV10": 0.03}}, {"quantity": "reaction energy", "definition": "The energy of the products apart less that of the reactants apart. It's negative where the step releases energy. The surface after was relaxed from this path's end, and may not be in its lowest form.", "eV": {"r²SCAN+rVV10": -1.86, "HSE06-D3(BJ)": -1.4, "rev-vdW-DF2": -1.82, "RPBE": -1.8}, "agreement": "The slab's 3 methods with dispersion agree on the sign, and span 0.46 eV, or 25% of r²SCAN+rVV10's value. RPBE, without dispersion, has the same sign as r²SCAN+rVV10.", "zero_point_term_to_add_eV": {"r²SCAN+rVV10": -0.11}}, {"quantity": "reaction energy before anything leaves", "definition": "The energy of the path's end less that of the reactants apart.", "eV": {"r²SCAN+rVV10": -2.08, "HSE06-D3(BJ)": -1.63, "rev-vdW-DF2": -2.04, "RPBE": -1.82}, "agreement": "The slab's 3 methods with dispersion agree on the sign, and span 0.45 eV, or 22% of r²SCAN+rVV10's value. RPBE, without dispersion, has the same sign as r²SCAN+rVV10.", "zero_point_term_to_add_eV": {"r²SCAN+rVV10": -0.05}}, {"quantity": "desorption energy of what leaves", "definition": "The energy of the products apart less that of the path's end. It includes the surface's relaxation afterwards, and no barrier to it was searched for.", "eV": {"r²SCAN+rVV10": 0.21, "HSE06-D3(BJ)": 0.23, "rev-vdW-DF2": 0.22, "RPBE": 0.02}, "agreement": "The slab's 3 methods with dispersion agree on the sign, and span 0.02 eV, or 10% of r²SCAN+rVV10's value.", "zero_point_term_to_add_eV": {"r²SCAN+rVV10": -0.06}}], "rate_constants": {"about": "log₁₀ of rates in s⁻¹ over one saddle at one site, by harmonic transition-state theory. Each takes its method's energies, and r²SCAN+rVV10's quantum vibrations of the atoms that the zero-point terms cover, with those under 50 cm⁻¹ raised to that. The spread is that of the methods with dispersion. It isn't the whole error, since tunnelling, other paths, anharmonic motion and the other atoms' entropy are left out. None is given where a barrier is too low for the theory, or from a molecule that the method binds by under 3kT. They haven't been checked against measurements, and aren't rates of growth or etching.", "tables": [{"of": "From the gas over the saddle. It's for a free site and an ideal gas at 1 Torr, and holds while adsorbed molecules mostly desorb again. None is given where they would mostly fill the site.", "rates": [{"celsius": 100, "log10_per_second": {"r²SCAN+rVV10": null, "HSE06-D3(BJ)": 2.6, "rev-vdW-DF2": null, "RPBE": 3.4}}, {"celsius": 200, "log10_per_second": {"r²SCAN+rVV10": null, "HSE06-D3(BJ)": 3.0, "rev-vdW-DF2": null, "RPBE": 3.5}}, {"celsius": 300, "log10_per_second": {"r²SCAN+rVV10": null, "HSE06-D3(BJ)": 3.2, "rev-vdW-DF2": null, "RPBE": 3.7}}, {"celsius": 400, "log10_per_second": {"r²SCAN+rVV10": null, "HSE06-D3(BJ)": 3.4, "rev-vdW-DF2": null, "RPBE": 3.8}}]}, {"of": "From the path's start over the saddle. The molecule can desorb instead, so this doesn't rank gases by how readily they react.", "rates": [{"celsius": 100, "log10_per_second": {"r²SCAN+rVV10": 7.8, "HSE06-D3(BJ)": 7.2, "rev-vdW-DF2": 8.3, "RPBE": 8.2}, "spread_in_decades": 1.1}, {"celsius": 200, "log10_per_second": {"r²SCAN+rVV10": 8.9, "HSE06-D3(BJ)": 8.4, "rev-vdW-DF2": 9.3, "RPBE": 9.2}, "spread_in_decades": 0.9}, {"celsius": 300, "log10_per_second": {"r²SCAN+rVV10": 9.6, "HSE06-D3(BJ)": 9.2, "rev-vdW-DF2": 9.9, "RPBE": 9.8}, "spread_in_decades": 0.7}, {"celsius": 400, "log10_per_second": {"r²SCAN+rVV10": 10.1, "HSE06-D3(BJ)": 9.8, "rev-vdW-DF2": 10.4, "RPBE": 10.3}, "spread_in_decades": 0.6}]}, {"of": "Backwards from the path's end over the saddle. The molecule can desorb instead, so this doesn't rank gases by how readily they react.", "rates": [{"celsius": 100, "log10_per_second": {"r²SCAN+rVV10": -14.4, "HSE06-D3(BJ)": -12.5, "rev-vdW-DF2": -12.0, "RPBE": null}, "spread_in_decades": 2.4}, {"celsius": 200, "log10_per_second": {"r²SCAN+rVV10": -9.0, "HSE06-D3(BJ)": -7.5, "rev-vdW-DF2": -7.1, "RPBE": null}, "spread_in_decades": 1.9}, {"celsius": 300, "log10_per_second": {"r²SCAN+rVV10": -5.5, "HSE06-D3(BJ)": -4.3, "rev-vdW-DF2": -3.9, "RPBE": null}, "spread_in_decades": 1.6}]}]}, "notes": ["A separate search over sites and conformers found no product of this equation alone that lies more than 0.05 eV below this path's.", "rev-vdW-DF2's values are less sure, since the program warned of the path's end (misaligned moment)."], "states": {"about": "All of these are r²SCAN+rVV10's, unless a key names another method. An atom's number is its place in the cell, and a bonded neighbour is any atom within about 1.3 times the sum of the covalent radii, which at a saddle can be a mere contact. Energies count from the surface before the step, with any arriving gas far away. An imaginary wavenumber is from DFT's curvature along a direction that the optimiser's model gave, so its size is a lower limit. Stiff vibrations are the harmonic ones above 1300 cm⁻¹, of the atoms around the reacting bonds alone. Atoms' moments are Hirshfeld's. A slab's gap and edges are those of the whole thin slab at its k-points, surface states and underside included, so they aren't the material's own. Where a molecule has no bound empty level, its LUMO is a state of its box. The dipole is the whole cell's, and is positive where its positive end is on top.", "in_order": [{"state": "the surface before the step", "is": "a minimum", "lengths_Å": {"Ga168–C169": 1.96}, "bonded_neighbours_Å": {"Ga168": "O138 1.93, O156 2.00, C169 1.96, C173 1.97", "C169": "H172 1.09, H171 1.09, H170 1.10, Ga168 1.96"}, "bader_charges_e": {"Ga168": 1.57, "C169": -0.43}, "gap_eV": {"r²SCAN+rVV10": 3.14, "HSE06-D3(BJ)": 4.09}, "band_edges_from_the_vacuum_eV": {"r²SCAN+rVV10": {"highest_filled": -6.5, "lowest_empty": -3.36}, "HSE06-D3(BJ)": {"highest_filled": -7.09, "lowest_empty": -3.0}}, "dipole_e_Å": 0.03}, {"state": "the arriving gas", "is": "an atom of O", "bonded_neighbours_Å": {"O177": "none"}, "bader_charges_e": {"O177": 0.0}, "moments_muB": {"molecule": 2.0, "O177": 2.0}}, {"state": "the path's start", "is": "a minimum", "energy_eV": -0.57, "lengths_Å": {"Ga168–O177": 3.64, "Ga168–C169": 1.96}, "bonded_neighbours_Å": {"Ga168": "O138 1.94, O156 1.97, C169 1.96, C173 1.98", "C169": "H172 1.09, H171 1.09, H170 1.10, Ga168 1.96", "O177": "none"}, "bader_charges_e": {"Ga168": 1.57, "C169": -0.44, "O177": -0.23}, "moments_muB": {"cell": 2.0, "O177": 1.65, "O159": 0.29}, "gap_eV": {"r²SCAN+rVV10": 1.66, "HSE06-D3(BJ)": 2.83}, "dipole_e_Å": -0.08}, {"state": "the saddle", "is": "a saddle", "energy_eV": -0.19, "lengths_Å": {"Ga168–O177": 2.52, "Ga168–C169": 2.04}, "angles_deg": {"C169–Ga168–O177": 62}, "imaginary_wavenumber_per_cm": 98, "bonded_neighbours_Å": {"Ga168": "O156 1.94, O138 1.96, C173 1.97, C169 2.04", "C169": "H170 1.09, H172 1.09, H171 1.10, Ga168 2.04", "O177": "none"}, "bader_charges_e": {"Ga168": 1.6, "C169": -0.33, "O177": -0.33}, "moments_muB": {"cell": 2.0, "O177": 1.56, "C169": 0.22}, "gap_eV": {"r²SCAN+rVV10": 1.89, "HSE06-D3(BJ)": 2.92}, "dipole_e_Å": -0.03}, {"state": "the path's end", "is": "a minimum", "energy_eV": -2.08, "lengths_Å": {"Ga168–O177": 1.87, "Ga168–C169": 5.13}, "bonded_neighbours_Å": {"Ga168": "O138 1.85, O177 1.87, O156 1.94, C173 1.95", "C169": "H170 1.08, H171 1.08, H172 1.08", "O177": "Ga168 1.87, Ga127 2.04"}, "bader_charges_e": {"Ga168": 1.74, "C169": -0.14, "O177": -0.77}, "moments_muB": {"cell": 2.0, "O177": 0.81, "C169": 0.76}, "gap_eV": {"r²SCAN+rVV10": 0.89, "HSE06-D3(BJ)": 2.0}, "dipole_e_Å": 0.17, "other_bonds_since_the_reactants": "Ga127–O177 formed"}, {"state": "the surface after the step", "is": "a minimum", "lengths_Å": {"Ga168–O177": 1.87}, "stiff_vibrations_per_cm": [1452, 1463, 3036, 3117, 3135, 3743], "bonded_neighbours_Å": {"Ga168": "O138 1.85, O177 1.87, O156 1.94, C173 1.94", "O177": "Ga168 1.87, Ga127 2.04"}, "bader_charges_e": {"Ga168": 1.74, "O177": -0.77}, "moments_muB": {"cell": 1.0, "O177": 0.81}, "gap_eV": {"r²SCAN+rVV10": 1.31, "HSE06-D3(BJ)": 2.75}, "band_edges_from_the_vacuum_eV": {"r²SCAN+rVV10": {"highest_filled": -6.66, "lowest_empty": -5.35}, "HSE06-D3(BJ)": {"highest_filled": -7.5, "lowest_empty": -4.75}}, "dipole_e_Å": 0.14, "other_bonds_since_the_reactants": "Ga127–O177 formed"}, {"state": "the leaving gas", "is": "a molecule of CH₃", "stiff_vibrations_per_cm": [1402, 1403, 3116, 3295, 3296], "bonded_neighbours_Å": {"C169": "H170 1.08, H171 1.08, H172 1.08"}, "bader_charges_e": {"C169": -0.1}, "moments_muB": {"molecule": 1.0, "C169": 0.82}, "homo_lumo_gap_eV": {"r²SCAN+rVV10": 3.84, "HSE06-D3(BJ)": 4.4}}]}, "structures": {"about": "Positions in Å of the reacting groups and the atoms that hold them, with the vacuum along +z. The slab is periodic in its plane, so two bonded atoms may be printed a cell apart. The minima and saddles are r²SCAN+rVV10's.", "the path's start": "Ga127 -6.10 7.84 15.54; O138 -2.90 5.86 15.76; O156 -1.19 7.68 17.17; Ga168 -2.85 6.66 17.52; C169 -4.21 7.98 18.01; H170 -3.76 8.59 18.80; H171 -5.08 7.48 18.45; H172 -4.55 8.68 17.26; C173 -2.54 5.33 18.95; O177 -1.67 9.94 18.59", "the saddle": "Ga127 -6.14 7.85 15.51; O138 -2.90 5.92 15.83; O156 -1.05 7.67 17.16; Ga168 -2.70 6.75 17.60; C169 -4.46 7.70 17.98; H170 -4.63 7.93 19.03; H171 -5.05 6.81 17.72; H172 -4.72 8.57 17.39; C173 -2.41 5.50 19.08; O177 -2.62 9.05 18.64", "the path's end": "Ga127 -5.95 7.85 15.69; O138 -2.90 5.88 15.61; O156 -1.39 7.74 17.11; Ga168 -3.05 6.75 17.24; C169 -7.30 5.30 19.71; H170 -8.26 5.16 20.19; H171 -6.48 4.67 20.01; H172 -7.15 6.12 19.03; C173 -3.36 5.73 18.87; O177 -4.41 8.01 17.02"}, "notes_on_the_results": {"doubts": ["Another proposed path, which might be lower, came to nothing in DFT. Both ends fall with no barrier to a lower minimum between them."]}, "run_times": ["search for the lowest product with the learned potential PET-MAD and D3(BJ), 2 runs (177 to 181 atoms): 780 to 937 s each on 16 vCPUs (AMD EPYC).", "first guesses at the step's saddles with the learned potential PET-MAD and D3(BJ) (181 atoms): 530 s on 16 vCPUs (AMD EPYC).", "relaxations with a learned potential, and not DFT (176 atoms): 55 s on one shared H100.", "checks of the proposed structures with the learned potential PET-MAD and D3(BJ) (181 atoms): 42 s on 8 vCPUs (AMD EPYC).", "r²SCAN+rVV10 relaxation in our DFT code, with the learned potential PET-MAD choosing the steps, 8 runs (168 to 176 atoms): 39 to 615 s each on 16 vCPUs (AMD EPYC, Intel Xeon).", "r²SCAN+rVV10 single point in our DFT code, with a search for lower electronic states, 11 runs (168 to 177 atoms): 55 to 425 s each on 16 vCPUs (AMD EPYC, Intel Xeon 6975P-C, Intel Xeon Platinum 8488C).", "r²SCAN+rVV10 relaxation of a molecule in our DFT code, with the learned potential PET-MAD choosing the steps, 3 runs (1 to 13 atoms): 26 to 59 s each on 8 vCPUs (AMD EPYC, Intel Xeon).", "r²SCAN+rVV10 single point of a molecule in our DFT code, with a search for lower electronic states, 3 runs (1 to 13 atoms): 25 to 37 s each on 8 vCPUs (AMD EPYC, Intel Xeon).", "search for the step's paths with the learned potential PET-MAD and D3(BJ) (177 atoms): 8,364 s on 16 vCPUs (Intel Xeon).", "rev-vdW-DF2 single point of a molecule in our DFT code, with a search for lower electronic states, 2 runs (1 to 4 atoms): 21 to 29 s each on 8 vCPUs (AMD EPYC, Intel Xeon).", "RPBE single point of a molecule in our DFT code, with a search for lower electronic states, 2 runs (1 to 4 atoms): 8 to 10 s each on 8 vCPUs (AMD EPYC).", "HSE06-D3(BJ) single point of a molecule in our DFT code, with a search for lower electronic states, 2 runs (1 to 4 atoms): 10 to 22 s each on 8 vCPUs (AMD EPYC, Intel Xeon).", "ωB97M-V single point of a molecule in our DFT code, with a search for lower electronic states, 2 runs (1 to 4 atoms): 20 to 26 s each on 8 vCPUs (AMD EPYC).", "rev-vdW-DF2 single point in our DFT code, with a search for lower electronic states, 2 runs (173 to 176 atoms): 61 to 257 s each on 16 vCPUs (AMD EPYC, Intel Xeon Platinum 8488C).", "RPBE single point in our DFT code, with a search for lower electronic states, 2 runs (173 to 176 atoms): 38 to 184 s each on 16 vCPUs (AMD EPYC, Intel Xeon).", "HSE06-D3(BJ) single point in our DFT code, with a search for lower electronic states (176 atoms): 17 s on one H200.", "ωB97M-V single point in our DFT code, with a search for lower electronic states (176 atoms): 33 s on one H200.", "HSE06-D3(BJ) single point in our DFT code, with a search for lower electronic states (173 atoms): 25 s on one H100.", "ωB97M-V single point in our DFT code, with a search for lower electronic states (173 atoms): 42 s on one H100.", "r²SCAN+rVV10 force constants by finite differences in our DFT code, 6 runs (173 to 177 atoms): 879 to 2,030 s each on 16 vCPUs (AMD EPYC, AMD EPYC 9755, Intel Xeon 6975P-C).", "r²SCAN+rVV10 force constants by finite differences in our DFT code, 2 runs (1 to 4 atoms): 32 to 145 s each on 8 vCPUs (AMD EPYC, Intel Xeon).", "r²SCAN+rVV10 search for saddles and their ends in our DFT code, with the learned potential PET-MAD choosing the steps (177 atoms): 13,511 s on 16 vCPUs (AMD EPYC).", "rev-vdW-DF2 single points on 4 structures in our DFT code, with a search for lower electronic states (177 atoms): 519 s on 16 vCPUs (AMD EPYC).", "RPBE single points on 4 structures in our DFT code, with a search for lower electronic states (177 atoms): 410 s on 16 vCPUs (AMD EPYC).", "HSE06-D3(BJ) single points on 4 structures in our DFT code, with a search for lower electronic states (177 atoms): 126 s on one H100."]}